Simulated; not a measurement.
{"formula": "Tl2YNpO8", "space_group": "Cmmm", "property": "Bader charges", "method": {"name": "r²SCAN, with Bader's analysis of the density", "program": "our DFT code", "known_error": "In our tests on over 100 crystals, our DFT code's and VASP's mean charges of an element differed by 0.01 e in the median, and by about 0.3 e at most, in perchlorates, where our DFT code's match a calculation with all the electrons."}, "notes": ["Sites are numbered by element in the order of the structure's list, and are given only where an element's atoms differ by 0.05 e or more.", "A Bader charge is not an oxidation state: in a salt it's usually smaller, and in an alloy it also counts how the atoms share the space.", "Our own script averages the atoms' charges, and gives any maximum of the density on a bond between two like atoms of a non-metal or metalloid to those atoms.", "The values leave out spin–orbit coupling.", "The remaining notes are on the crystal's structure and ground state.", "Where empty 5f levels set the gap, that in r²SCAN can be far narrower than a hybrid functional's, and we haven't tested it against measurement.", "With spin–orbit coupling a gap in r²SCAN is usually too narrow, so it needn't be nearer the real one than the gap without."], "structure": {"cell": {"a": 7.13, "b": 7.404, "c": 6.796}, "sites": [["Tl", "4k", 0, 0, 0.2468], ["Y", "2b", 0.5, 0, 0], ["Np", "2c", 0.5, 0, 0.5], ["O", "4g", 0.1948, 0, 0], ["O", "4h", 0.2024, 0, 0.5], ["O", "8n", 0, 0.3263, 0.2809]], "relaxed_in": "r²SCAN", "starting_structure": "a calculated one from the Alexandria database"}, "values": {"mean_charges_e": {"Tl": 1.68, "Y": 2.27, "Np": 2.94, "O": -1.07}, "charges_of_unlike_sites_e": {"O1": -1.16, "O2": -1.02, "O3": -1.05}, "mean_basin_volumes_Å3": {"Tl": 16.3, "Y": 13.0, "Np": 13.4, "O": 15.0}}, "ground_state": {"method": "r²SCAN", "program": "our DFT code", "energy_above_hull_meV_per_atom": 76, "magnetic_order": "none"}, "run_times": {"this_property": ["Our DFT code, r²SCAN single point with Bader charges (12 atoms, 216 k-points): 19 s on 4 vCPUs (AMD EPYC)."]}}